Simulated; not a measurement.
{"material": "amorphous Al₀.₈Si₀.₂N₁.₀₇ on monolayer WSe₂", "family": "amorphous insulators on monolayer channels", "design": {"channel": "WSe2", "host": "Al", "guest": "Si", "share": 0.2, "nitrogen": 1}, "what": "one periodic stack of amorphous Al₀.₈Si₀.₂N₁.₀₇ and monolayer WSe₂, with two interfaces", "formula": "Al64W12H8N88Se24Si16", "method": "A stack is periodic, with one perfect trigonal prismatic sheet of 12 formula units between the two faces of a film of the insulator. The film was melted and quenched alone by the learned potential PET-MAD, with every mass set to 25 u, and four hydrogens on each face, which extra anions balance (two H₂O in an oxide). Restraints kept it within 21 Å, the anions apart, and each hydrogen on an anion near its face. That potential, with D3's dispersion, laid the sheet on the film and set the stack's height. Then r²SCAN+rVV10 relaxed its atoms for up to about eight steps at Γ, and r²SCAN at one other k-point lined up the sheet and the film's middle by the potentials at their atoms. The insulator's edges are medians over 6 cells of the glass alone, which PET-MAD quenched and r²SCAN relaxed. They are from PBE0 with 1/ε∞ of exact exchange, in one snapshot of PET-MAD's zero-point and 300 K vibrations. The sheet is cut from the 2H crystal, as r²SCAN+rVV10 relaxes that. Its edges are the free sheet's in HSE06, each moved as spin–orbit coupling moves r²SCAN's. The code is our DFT code, but for the crystal, the spin–orbit shifts and the glass's ε∞, which are VASP's.", "check_against_measurements": {"summary": "This method failed its check, against 20 barriers for holes by photoemission on MoS₂ and WS₂ of one or more layers. A change of insulator was 1.31 eV off (root mean square), where 0.5 was allowed and predicting no change gives 1.28. The values were 1.0 eV off, and the worst, one each of TiO₂ and ZnO, 2.5 eV. Three changes of channel on silica were 0.95 eV off, against 0.57. Six conduction edges by internal photoemission were from 0.4 eV too low to 1.4 eV too high. These figures are from before hydrogen was tethered to the anions in the melt. The channel's gap, which the barrier for electrons subtracts, is unchecked, as are the density, the permittivity and the bonds.", "properties": {}}, "caveats": ["The barriers rest on the dipoles of the film's faces, which the potential and the assumed amount of hydrogen set, and the standard errors leave that out. The potential feels no long-range field, and nothing keeps a film unpolarised. So a stack's barriers are for the film's middle, between faces whose own can differ by 2 eV. An insulator that is grown on a sheet may meet it quite differently, and its screening of the sheet's gap isn't included.", "A stack has a gap if r²SCAN gives it over 0.3 eV at its one k-point. The others are averaged in, and the mean is unsound if they are the majority.", "By our own rule, a cell is partly crystallised if its cations' strongest Bragg peak is over half a perfect crystal's. Glassy ones have 0.15 to 0.4 of it, and some lie between.", "The hybrid's gaps of these glasses can miss those of real films by about 2 eV either way. Silica's is 9.9 eV against a measured 8.9 (Afanas'ev and Stesmans, 2000).", "The quick quench leaves defects in some films, such as molecules of water, or silicon with under four anions."], "this_stack": {"electron_barrier_ev": 1.69, "hole_barrier_ev": 0.73, "r2scan_gap_at_one_k_point_ev": 0.871}, "mean_of_all_stacks": {"electron_barrier_ev": 1.267, "hole_barrier_ev": 1.153, "percent_with_a_gap": 100.0}, "partly_crystallised": false, "strongest_bragg_peak_of_the_cations": 0.219, "closest_pair_across_without_hydrogen": {"atoms": "Se–N", "angstrom": 2.85}, "hydrogens_on_no_anion": 0, "oxygens_with_two_or_more_hydrogens": 0, "silicons_with_under_four_anions": 2, "quench_ps": 14.4, "structure_from_learned_potential": {"lattice_angstrom": [[11.424, 0.0, 0.0], [-5.712, 9.894, 0.0], [0.0, 0.0, 26.322]], "sites_fractional": [["W", 0.1727, 0.629, 0.0594], ["Se", 0.8368, 0.2945, 0.997], ["Se", 0.8369, 0.2948, 0.1241], ["W", 0.3384, 0.9632, 0.0604], ["Se", 0.0039, 0.6284, 0.9967], ["Se", 0.0048, 0.6257, 0.1209], ["W", 0.1709, 0.1309, 0.0608], ["Se", 0.8364, 0.7956, 0.9973], ["Se", 0.838, 0.7967, 0.1237], ["W", 0.3364, 0.4623, 0.0614], ["Se", 0.0043, 0.1292, 0.9973], ["Se", 0.0036, 0.1296, 0.1242], ["W", 0.5041, 0.7986, 0.0616], ["Se", 0.1716, 0.4613, 0.9967], ["Se", 0.1697, 0.4628, 0.124], ["W", 0.5037, 0.2958, 0.0617], ["Se", 0.1718, 0.9643, 0.9974], ["Se", 0.1709, 0.9632, 0.123], ["W", 0.6711, 0.6299, 0.0613], ["Se", 0.3391, 0.2973, 0.9979], ["Se", 0.337, 0.2961, 0.1247], ["W", 0.8373, 0.9633, 0.0608], ["Se", 0.503, 0.6317, 0.9997], ["Se", 0.504, 0.6306, 0.1245], ["W", 0.6705, 0.129, 0.0609], ["Se", 0.3397, 0.7981, 0.9968], ["Se", 0.3357, 0.7957, 0.124], ["W", 0.8368, 0.4601, 0.0604], ["Se", 0.5046, 0.1308, 0.9977], ["Se", 0.5042, 0.129, 0.1243], ["W", 0.0039, 0.7959, 0.0598], ["Se", 0.6706, 0.4608, 0.9991], ["Se", 0.6722, 0.4634, 0.1244], ["W", 0.0039, 0.2956, 0.0605], ["Se", 0.6705, 0.9628, 0.9975], ["Se", 0.6714, 0.9638, 0.1247], ["Al", 0.9747, 0.4928, 0.5897], ["N", 0.1853, 0.5431, 0.2644], ["N", 0.418, 0.7252, 0.8577], ["Al", 0.4615, 0.7785, 0.3793], ["N", 0.8491, 0.4091, 0.638], ["Al", 0.5487, 0.4645, 0.4472], ["Si", 0.5892, 0.1558, 0.548], ["Al", 0.479, 0.9804, 0.4462], ["N", 0.7739, 0.437, 0.3543], ["N", 0.575, 0.6637, 0.7521], ["Al", 0.4803, 0.7263, 0.7126], ["N", 0.5142, 0.9007, 0.7079], ["N", 0.4116, 0.346, 0.7141], ["Al", 0.4027, 0.2909, 0.361], ["N", 0.8106, 0.9204, 0.2615], ["Al", 0.1479, 0.2679, 0.608], ["N", 0.8086, 0.0586, 0.7828], ["N", 0.4759, 0.7991, 0.2584], ["Al", 0.707, 0.2358, 0.6496], ["Al", 0.7538, 0.2126, 0.4684], ["N", 0.0026, 0.3786, 0.5463], ["N", 0.4788, 0.6087, 0.5357], ["N", 0.3986, 0.4539, 0.8295], ["N", 0.7681, 0.8927, 0.6793], ["Si", 0.009, 0.9074, 0.3601], ["N", 0.1699, 0.3653, 0.6685], ["N", 0.1478, 0.5024, 0.8334], ["Al", 0.9633, 0.0505, 0.2975], ["Al", 0.1501, 0.8758, 0.2658], ["Al", 0.5978, 0.0361, 0.355], ["N", 0.9851, 0.313, 0.7555], ["N", 0.7083, 0.2782, 0.8028], ["Al", 0.5208, 0.5036, 0.6559], ["Si", 0.06, 0.7433, 0.526], ["N", 0.0963, 0.207, 0.8233], ["N", 0.2218, 0.7661, 0.5126], ["N", 0.032, 0.9229, 0.2956], ["N", 0.1739, 0.5914, 0.6091], ["Al", 0.3532, 0.9563, 0.5293], ["N", 0.5018, 0.2527, 0.869], ["N", 0.6041, 0.1682, 0.3142], ["Al", 0.807, 0.5261, 0.6701], ["Al", 0.9453, 0.0681, 0.4736], ["Al", 0.8045, 0.4738, 0.4998], ["Al", 0.5659, 0.4734, 0.2675], ["N", 0.7132, 0.629, 0.655], ["Si", 0.422, 0.5218, 0.3671], ["N", 0.0083, 0.8001, 0.476], ["N", 0.0679, 0.2373, 0.2915], ["Si", 0.8535, 0.7417, 0.4492], ["N", 0.0721, 0.2541, 0.4469], ["N", 0.1404, 0.8438, 0.7603], ["Si", 0.9714, 0.7147, 0.7531], ["Al", 0.3747, 0.8675, 0.2862], ["Si", 0.7466, 0.4364, 0.7783], ["N", 0.3409, 0.9856, 0.2464], ["Si", 0.438, 0.879, 0.8606], ["N", 0.5407, 0.0055, 0.5127], ["N", 0.9519, 0.0219, 0.3725], ["Al", 0.4598, 0.216, 0.4818], ["Si", 0.2415, 0.6951, 0.4586], ["Al", 0.4883, 0.4745, 0.7663], ["Al", 0.7012, 0.9906, 0.7084], ["Al", 0.4992, 0.7344, 0.5943], ["Si", 0.2257, 0.839, 0.3697], ["N", 0.6411, 0.893, 0.3551], ["N", 0.6848, 0.793, 0.854], ["N", 0.4083, 0.3481, 0.4943], ["Al", 0.8931, 0.5752, 0.2445], ["Al", 0.9261, 0.4563, 0.3863], ["Al", 0.2257, 0.2443, 0.6935], ["N", 0.149, 0.8643, 0.5755], ["N", 0.5488, 0.5013, 0.3381], ["N", 0.4423, 0.8652, 0.6027], ["N", 0.7929, 0.8569, 0.4618], ["N", 0.2403, 0.3698, 0.5534], ["Al", 0.0992, 0.2909, 0.3748], ["Al", 0.6343, 0.2693, 0.3796], ["N", 0.5793, 0.0251, 0.8522], ["Al", 0.5046, 0.2398, 0.7203], ["N", 0.6443, 0.496, 0.8092], ["Si", 0.4398, 0.9529, 0.6601], ["N", 0.2157, 0.5399, 0.4803], ["Si", 0.5528, 0.1724, 0.8294], ["N", 0.5113, 0.3, 0.414], ["Al", 0.7404, 0.7392, 0.712], ["N", 0.3448, 0.0277, 0.4653], ["N", 0.2933, 0.8487, 0.8338], ["Al", 0.2568, 0.3007, 0.2905], ["N", 0.1093, 0.0741, 0.5054], ["N", 0.7257, 0.5875, 0.476], ["N", 0.962, 0.1629, 0.6192], ["Al", 0.1831, 0.6004, 0.3378], ["N", 0.7017, 0.1445, 0.5887], ["Al", 0.2543, 0.7759, 0.5983], ["Al", 0.9485, 0.0237, 0.6623], ["N", 0.8548, 0.7581, 0.7638], ["Al", 0.7245, 0.3336, 0.2831], ["N", 0.3644, 0.6233, 0.3423], ["Al", 0.5021, 0.6302, 0.8688], ["N", 0.4796, 0.3943, 0.6014], ["N", 0.4247, 0.101, 0.7782], ["Al", 0.6986, 0.9612, 0.8332], ["N", 0.8963, 0.4204, 0.2561], ["N", 0.2195, 0.1537, 0.6264], ["N", 0.0056, 0.7554, 0.2229], ["N", 0.1532, 0.9331, 0.3878], ["Al", 0.0476, 0.4866, 0.7727], ["Al", 0.1612, 0.9681, 0.4576], ["Al", 0.2164, 0.3834, 0.8314], ["Si", 0.5249, 0.4056, 0.8596], ["N", 0.4391, 0.6222, 0.6539], ["Al", 0.0768, 0.836, 0.6429], ["N", 0.1624, 0.6854, 0.4021], ["N", 0.925, 0.5521, 0.7793], ["Al", 0.6692, 0.7266, 0.5113], ["N", 0.3356, 0.1986, 0.3031], ["N", 0.4073, 0.9099, 0.3612], ["Al", 0.4042, 0.6187, 0.4731], ["Al", 0.2736, 0.6772, 0.8125], ["N", 0.2298, 0.6261, 0.7392], ["N", 0.5889, 0.3361, 0.2458], ["N", 0.6824, 0.8319, 0.5697], ["Al", 0.2099, 0.2635, 0.4919], ["Al", 0.6707, 0.9858, 0.5472], ["N", 0.4298, 0.131, 0.5582], ["Al", 0.2492, 0.5443, 0.6639], ["Al", 0.1762, 0.7437, 0.7109], ["N", 0.046, 0.1234, 0.719], ["N", 0.3971, 0.4679, 0.2507], ["Al", 0.8762, 0.8024, 0.2565], ["N", 0.968, 0.9049, 0.6201], ["N", 0.8891, 0.3988, 0.4517], ["Al", 0.4589, 0.17, 0.2715], ["Al", 0.0272, 0.3821, 0.282], ["Al", 0.036, 0.3856, 0.4752], ["Al", 0.3701, 0.6143, 0.2693], ["Al", 0.779, 0.885, 0.3908], ["Al", 0.7798, 0.8007, 0.6194], ["N", 0.766, 0.6174, 0.2719], ["Al", 0.6443, 0.8666, 0.2836], ["Al", 0.7406, 0.5821, 0.3435], ["Al", 0.7965, 0.2166, 0.7629], ["Al", 0.9753, 0.2651, 0.6817], ["N", 0.4921, 0.5816, 0.4251], ["N", 0.8512, 0.7505, 0.3807], ["N", 0.6406, 0.1266, 0.415], ["Al", 0.8838, 0.2093, 0.5678], ["Si", 0.2855, 0.9496, 0.7883], ["Si", 0.4154, 0.4316, 0.5506], ["N", 0.9352, 0.5919, 0.5457], ["Al", 0.1856, 0.497, 0.5509], ["N", 0.0447, 0.419, 0.3541], ["N", 0.682, 0.3975, 0.718], ["N", 0.659, 0.2896, 0.5061], ["N", 0.189, 0.769, 0.3089], ["N", 0.7773, 0.1683, 0.6956], ["N", 0.4187, 0.7819, 0.4474], ["Al", 0.1132, 0.0126, 0.5748], ["N", 0.2623, 0.8666, 0.6625], ["N", 0.8241, 0.1101, 0.506], ["Si", 0.9883, 0.1631, 0.7722], ["N", 0.5528, 0.5261, 0.9044], ["Al", 0.4051, 0.2079, 0.6143], ["Al", 0.7124, 0.6875, 0.8045], ["N", 0.5021, 0.1393, 0.6622], ["N", 0.9911, 0.6849, 0.6878], ["N", 0.2841, 0.3591, 0.3631], ["H", 0.0252, 0.7665, 0.1852], ["H", 0.361, 0.9744, 0.2096], ["H", 0.1568, 0.5909, 0.2389], ["H", 0.3715, 0.4474, 0.2131], ["H", 0.0998, 0.4958, 0.8669], ["H", 0.7461, 0.8069, 0.8846], ["H", 0.1305, 0.1423, 0.8314], ["H", 0.6327, 0.559, 0.9281]]}, "structure_after_r2scan": {"lattice_angstrom": [[11.424, 0.0, 0.0], [-5.712, 9.894, 0.0], [0.0, 0.0, 26.322]], "sites_fractional": [["W", 0.2671, 0.6958, 0.0533], ["Se", 0.931, 0.3619, 0.9914], ["Se", 0.9315, 0.3622, 0.1188], ["W", 0.4313, 0.0304, 0.0548], ["Se", 0.0975, 0.6949, 0.9907], ["Se", 0.1026, 0.6949, 0.1163], ["W", 0.2634, 0.1947, 0.0564], ["Se", 0.9299, 0.8624, 0.9916], ["Se", 0.9315, 0.8648, 0.1179], ["W", 0.4308, 0.5276, 0.056], ["Se", 0.0987, 0.1959, 0.992], ["Se", 0.0964, 0.1962, 0.1192], ["W", 0.5987, 0.8657, 0.0558], ["Se", 0.2661, 0.5267, 0.9908], ["Se", 0.2643, 0.53, 0.1184], ["W", 0.597, 0.3609, 0.0564], ["Se", 0.2641, 0.0304, 0.9915], ["Se", 0.2631, 0.0272, 0.1187], ["W", 0.7646, 0.6961, 0.0558], ["Se", 0.4289, 0.3588, 0.9936], ["Se", 0.4309, 0.3613, 0.1201], ["W", 0.9303, 0.0301, 0.0551], ["Se", 0.597, 0.6985, 0.994], ["Se", 0.5977, 0.697, 0.1195], ["W", 0.764, 0.196, 0.0553], ["Se", 0.4331, 0.8659, 0.9905], ["Se", 0.4302, 0.8628, 0.1181], ["W", 0.932, 0.5281, 0.055], ["Se", 0.5981, 0.1975, 0.9916], ["Se", 0.5972, 0.1944, 0.1197], ["W", 0.0977, 0.8621, 0.0544], ["Se", 0.7641, 0.5278, 0.9931], ["Se", 0.7658, 0.5291, 0.1195], ["W", 0.0979, 0.3627, 0.055], ["Se", 0.7646, 0.0303, 0.9914], ["Se", 0.7648, 0.0307, 0.1194], ["Al", 0.9554, 0.4794, 0.5906], ["N", 0.164, 0.5261, 0.2643], ["N", 0.4006, 0.7139, 0.8616], ["Al", 0.44, 0.7636, 0.3793], ["N", 0.8321, 0.3965, 0.6399], ["Al", 0.5282, 0.4505, 0.4481], ["Si", 0.5688, 0.1414, 0.549], ["Al", 0.4585, 0.9647, 0.4479], ["N", 0.7535, 0.4208, 0.3545], ["N", 0.5585, 0.653, 0.7545], ["Al", 0.4657, 0.7161, 0.7143], ["N", 0.4965, 0.8894, 0.7103], ["N", 0.3943, 0.3352, 0.7162], ["Al", 0.3864, 0.2799, 0.361], ["N", 0.7889, 0.9043, 0.2606], ["Al", 0.13, 0.2551, 0.61], ["N", 0.7905, 0.0472, 0.7838], ["N", 0.4544, 0.7833, 0.2584], ["Al", 0.688, 0.2219, 0.6506], ["Al", 0.7338, 0.1982, 0.4693], ["N", 0.9822, 0.3653, 0.5469], ["N", 0.4598, 0.5957, 0.5366], ["N", 0.3829, 0.4429, 0.8326], ["N", 0.7501, 0.8812, 0.6812], ["Si", 0.9879, 0.8908, 0.3594], ["N", 0.1511, 0.3526, 0.6705], ["N", 0.1313, 0.4909, 0.8358], ["Al", 0.9427, 0.0342, 0.2967], ["Al", 0.1255, 0.854, 0.2647], ["Al", 0.5746, 0.0203, 0.3557], ["N", 0.969, 0.3018, 0.7567], ["N", 0.6928, 0.2675, 0.8051], ["Al", 0.5035, 0.4918, 0.6573], ["Si", 0.0403, 0.7297, 0.5271], ["N", 0.0766, 0.1952, 0.8259], ["N", 0.2013, 0.7525, 0.513], ["N", 0.0093, 0.9032, 0.2947], ["N", 0.1555, 0.5777, 0.6098], ["Al", 0.3302, 0.9428, 0.5304], ["N", 0.4873, 0.2434, 0.8715], ["N", 0.5817, 0.1526, 0.3152], ["Al", 0.7912, 0.515, 0.6721], ["Al", 0.9241, 0.0529, 0.4763], ["Al", 0.7847, 0.4595, 0.5004], ["Al", 0.5434, 0.4547, 0.2678], ["N", 0.6959, 0.6172, 0.6567], ["Si", 0.3999, 0.5062, 0.3677], ["N", 0.9881, 0.7863, 0.4769], ["N", 0.0474, 0.2211, 0.2911], ["Si", 0.8337, 0.7283, 0.4497], ["N", 0.0508, 0.238, 0.4481], ["N", 0.124, 0.834, 0.7629], ["Si", 0.9546, 0.7034, 0.7551], ["Al", 0.3527, 0.8518, 0.2863], ["Si", 0.7298, 0.425, 0.7802], ["N", 0.3173, 0.9681, 0.246], ["Si", 0.4222, 0.8687, 0.8642], ["N", 0.5185, 0.9894, 0.5146], ["N", 0.9315, 0.0062, 0.3708], ["Al", 0.4395, 0.2015, 0.4826], ["Si", 0.2206, 0.6803, 0.4591], ["Al", 0.4724, 0.4634, 0.7684], ["Al", 0.6844, 0.9802, 0.7111], ["Al", 0.4805, 0.7209, 0.5957], ["Si", 0.2033, 0.8212, 0.3696], ["N", 0.6198, 0.8774, 0.3553], ["N", 0.6701, 0.7845, 0.8553], ["N", 0.3881, 0.334, 0.4956], ["Al", 0.8661, 0.5545, 0.2435], ["Al", 0.9059, 0.441, 0.3866], ["Al", 0.2072, 0.232, 0.6957], ["N", 0.1319, 0.852, 0.5769], ["N", 0.5263, 0.4834, 0.3389], ["N", 0.4229, 0.8503, 0.6055], ["N", 0.7749, 0.8451, 0.4626], ["N", 0.2209, 0.3561, 0.5549], ["Al", 0.078, 0.2735, 0.3755], ["Al", 0.6139, 0.2545, 0.3808], ["N", 0.5634, 0.0159, 0.8549], ["Al", 0.4881, 0.2291, 0.7222], ["N", 0.6273, 0.4844, 0.8106], ["Si", 0.4214, 0.9402, 0.662], ["N", 0.1955, 0.5256, 0.4812], ["Si", 0.5372, 0.1614, 0.8318], ["N", 0.4919, 0.2869, 0.415], ["Al", 0.723, 0.7275, 0.7137], ["N", 0.3245, 0.0137, 0.4659], ["N", 0.2782, 0.8394, 0.837], ["Al", 0.2358, 0.2849, 0.2913], ["N", 0.089, 0.0595, 0.5069], ["N", 0.7053, 0.5754, 0.4773], ["N", 0.9438, 0.1516, 0.621], ["Al", 0.1611, 0.5829, 0.3373], ["N", 0.6818, 0.1314, 0.5898], ["Al", 0.2352, 0.7624, 0.6], ["Al", 0.9308, 0.0125, 0.6641], ["N", 0.8374, 0.746, 0.7654], ["Al", 0.7028, 0.316, 0.2838], ["N", 0.3428, 0.6078, 0.3426], ["Al", 0.4891, 0.6223, 0.8714], ["N", 0.4609, 0.3824, 0.6027], ["N", 0.4082, 0.091, 0.7811], ["Al", 0.6808, 0.9507, 0.8345], ["N", 0.8736, 0.4023, 0.2559], ["N", 0.2017, 0.1412, 0.6285], ["N", 0.9794, 0.7332, 0.221], ["N", 0.131, 0.9156, 0.3878], ["Al", 0.0309, 0.4757, 0.775], ["Al", 0.1412, 0.9532, 0.4575], ["Al", 0.1995, 0.3714, 0.8333], ["Si", 0.5095, 0.3959, 0.8612], ["N", 0.4219, 0.6102, 0.6559], ["Al", 0.0605, 0.8256, 0.6449], ["N", 0.141, 0.6683, 0.4024], ["N", 0.9075, 0.5408, 0.7812], ["Al", 0.6504, 0.7131, 0.5122], ["N", 0.316, 0.1844, 0.3038], ["N", 0.3847, 0.8932, 0.3609], ["Al", 0.3839, 0.6047, 0.4738], ["Al", 0.257, 0.6667, 0.8155], ["N", 0.2099, 0.6145, 0.7424], ["N", 0.5692, 0.3194, 0.2451], ["N", 0.6639, 0.819, 0.5707], ["Al", 0.1896, 0.2491, 0.4931], ["Al", 0.651, 0.9726, 0.5485], ["N", 0.4101, 0.1178, 0.5593], ["Al", 0.2314, 0.5313, 0.6647], ["Al", 0.1602, 0.7336, 0.7135], ["N", 0.0295, 0.1094, 0.7213], ["N", 0.3764, 0.4521, 0.2512], ["Al", 0.853, 0.7847, 0.2562], ["N", 0.9501, 0.8927, 0.6218], ["N", 0.8691, 0.3846, 0.4523], ["Al", 0.4371, 0.1541, 0.2717], ["Al", 0.0056, 0.365, 0.2817], ["Al", 0.0155, 0.3708, 0.4759], ["Al", 0.3489, 0.5983, 0.2695], ["Al", 0.7596, 0.8711, 0.3908], ["Al", 0.7616, 0.7894, 0.6212], ["N", 0.743, 0.6008, 0.2725], ["Al", 0.6235, 0.852, 0.2833], ["Al", 0.719, 0.5656, 0.3437], ["Al", 0.7801, 0.2064, 0.7644], ["Al", 0.9553, 0.256, 0.6825], ["N", 0.4695, 0.5652, 0.4258], ["N", 0.83, 0.7352, 0.3813], ["N", 0.6191, 0.1103, 0.4161], ["Al", 0.8642, 0.1961, 0.5692], ["Si", 0.2692, 0.9389, 0.7913], ["Si", 0.396, 0.4189, 0.5516], ["N", 0.9151, 0.5782, 0.5467], ["Al", 0.1652, 0.4828, 0.5517], ["N", 0.0232, 0.4018, 0.3542], ["N", 0.6654, 0.3862, 0.7201], ["N", 0.6394, 0.2747, 0.5067], ["N", 0.1662, 0.7504, 0.3088], ["N", 0.7597, 0.1573, 0.6972], ["N", 0.3977, 0.7672, 0.4476], ["Al", 0.0943, 0.0003, 0.5761], ["N", 0.2433, 0.8552, 0.6644], ["N", 0.8034, 0.0964, 0.5076], ["Si", 0.971, 0.1512, 0.7737], ["N", 0.5461, 0.5207, 0.9057], ["Al", 0.3867, 0.1955, 0.6154], ["Al", 0.6954, 0.6767, 0.8063], ["N", 0.4841, 0.1271, 0.6641], ["N", 0.9746, 0.6749, 0.6899], ["N", 0.263, 0.3433, 0.3639], ["H", 0.0028, 0.7429, 0.1837], ["H", 0.3404, 0.9596, 0.2092], ["H", 0.1344, 0.5726, 0.2386], ["H", 0.3496, 0.4316, 0.2138], ["H", 0.0838, 0.4834, 0.8695], ["H", 0.7321, 0.7991, 0.8857], ["H", 0.1058, 0.1276, 0.8357], ["H", 0.6337, 0.5559, 0.9252]]}, "definitions": "The barrier for holes is the channel's valence edge less the insulator's, and that for electrons is the insulator's conduction edge less the channel's. By our own rule, the glass's valence edge passes over one filled level for every 20 anions, which in oxides usually puts it 0.2 to 0.7 eV under the highest, and with nitrogen can put it further. Its conduction edge passes over up to as many empty levels that are spread over fewer than ten atoms.", "run_times": ["r²SCAN and HSE06 on the channel in our DFT code, 2 runs (3 to 12 atoms): 24 to 45 s each on 16 vCPUs (AMD EPYC, Intel Xeon).", "melt, quench and vibrations of the glass with PET-MAD, 6 runs (124 atoms): 2,650 to 3,877 s each on 4 vCPUs (AMD EPYC).", "r²SCAN relaxation of the glass in our DFT code, 6 runs (124 atoms): 91 to 128 s each on 16 vCPUs (AMD EPYC, Intel Xeon).", "levels of the glass in our DFT code, once with HSE06 and twice with dielectric-dependent PBE0, 6 runs (124 atoms): 91 to 325 s each on 16 vCPUs (AMD EPYC).", "melt and quench of the film with PET-MAD, 16 runs (176 atoms): 1,138 to 3,242 s each on 4 vCPUs (AMD EPYC, Intel Xeon).", "relaxation of the sheet on the film with PET-MAD and D3, 16 runs (212 atoms): 374 to 795 s each on 4 vCPUs (AMD EPYC, Intel Xeon).", "r²SCAN+rVV10 relaxation of the stack in our DFT code, 16 runs (212 atoms): 62 to 147 s each on 16 vCPUs (AMD EPYC, Intel Xeon)."]}